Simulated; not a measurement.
{"formula": "CoSn(SO4)2", "space_group": "P-1", "property": "band gap and magnetic moments under pressure", "method": {"name": "r²SCAN+U (U = 2.3 eV on Co), from cells of slightly less and more volume with the shape and atoms relaxed, at 0 K", "program": "dft", "known_error": "In our tests of r²SCAN on nine mostly stiff crystals without moments, the gap's dE/d ln V was on average 1.0 eV from the measured one and its dE/dP 7 meV per GPa, though a soft crystal's error per GPa can be many times that, and those tests say nothing of a magnet's slopes."}, "notes": ["The slopes leave out spin–orbit coupling, which can change them.", "The remaining notes are on the crystal's structure and ground state.", "The crystal's structure is within 0.1 Å of space group C2/m.", "In our tests on oxides, the gap in r²SCAN with a U missed measured ones by 0.5 eV on average, and was about as often too wide as too narrow.", "r²SCAN+U can choose the wrong magnetic order, or give one to a crystal that really has none.", "With a U, an order of the d orbitals can distort a crystal far more than it really does."], "values": {"gap_slope_with_pressure_meV_per_GPa": -27.0, "gap_slope_with_log_volume_eV": 1.42, "least_direct_gap_slope_with_log_volume_eV": 1.38, "log_moment_slope_with_log_volume": 0.01, "hydrostatic_bulk_modulus_GPa": 52.6}, "structure": {"cell": {"a": 4.807, "b": 4.83, "c": 7.403, "alpha": 87.06, "beta": 86.69, "gamma": 65.9}, "sites": [["Co", "1a", 0, 0, 0], ["Sn", "1b", 0, 0, 0.5], ["S", "2i", 0.3674, 0.3687, 0.7787], ["O", "2i", 0.237, 0.7078, 0.7876], ["O", "2i", 0.2472, 0.2459, 0.9327], ["O", "2i", 0.2934, 0.7509, 0.2123], ["O", "2i", 0.2984, 0.2942, 0.6001]], "relaxed_in": "r²SCAN+U (U = 2.3 eV on Co)", "starting_structure": "a calculated one from the Alexandria database"}, "ground_state": {"method": "r²SCAN+U", "program": "dft", "energy_above_hull_meV_per_atom": 49, "band_gap_eV": 3.55, "band_gap_with_spin_orbit_eV": 3.55, "magnetic_order": "antiferromagnetic"}, "notes_on_the_results": {"notes": ["With 2% less and more volume (steps of 0.02 in ln V), and the shape and atoms relaxed, in the same magnetic order, the pressure changes by +1.07 and −1.03 GPa, which is a bulk modulus of 52.6 GPa. Each 1% of volume changes a by 0.47%, b by 0.43% and c by 0.30%, and the angles too.", "The r²SCAN+U gap changes by −30 meV when squeezed and by +27 meV when stretched, so dE/d ln V is 1.42 eV and dE/dP is −27.0 meV per GPa.", "The least direct gap changes by −28 meV when squeezed and by +28 meV when stretched, so its dE/d ln V is 1.38 eV and its dE/dP is −26.4 meV per GPa.", "The integral of the spin density's size, which is 0.25 μB per atom, changes by −0.01% when squeezed and by +0.01% when stretched, so d ln m/d ln V is 0.01.", "The remaining notes are on the crystal's structure and ground state.", "The crystal's relaxation began in space group C2/m with 12 atoms in the primitive cell, and didn't keep that symmetry."]}, "run_times": {"this_property": ["r²SCAN+U relaxation in a fixed cell, 9 runs (24 atoms, 128 k-points, spin-polarised): from 48 s (2 steps) to 2.5 min (6 steps) on 16 vCPUs (AMD EPYC), summing to 17 min.", "r²SCAN+U single point with band energies, 3 runs (24 atoms, 128 k-points, bands at 82 k-points, spin-polarised): 45 to 70 s each on 16 vCPUs (AMD EPYC), summing to 2.8 min.", "Together these used 5.2 vCPU-hours."]}}